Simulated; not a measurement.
{"property": "segregation of a dopant, solute or vacancy to a planar fault", "host": "Ru", "host_structure": "fcc", "fault": "coherent twin boundary on (1 1 1)", "guest": "Ca on a site of Ru", "series": ["Guests on sites of Ru at the coherent twin boundary on (1 1 1) in fcc Ru"], "definition": "A segregation energy is that of the cell with the guest at a site, less that with it at the reference, 8.7 Å from the fault's middle. A negative one means that the fault binds the guest.", "method": "r²SCAN, with plane waves and PAW, in a fixed periodic cell of 192 sites, in which the faults lie 17 Å apart and the guest 9.3 Å from its images. The learned potential PET-MAD, which knows no charge, relaxed 15 starts, with the guest or its neighbours pushed off each site. r²SCAN relaxed every atom, from each ideal site, keeping each start's symmetry. The plane waves faded out smoothly about a cutoff of 450 eV, with Gaussian smearing of 0.2 eV, and energies are taken to zero width. It was relaxed on 4×4×1 k-points, and its energy is on 7×7×2. The DFT code's search for lower electronic states ran on each final structure, on the coarser mesh, and included magnetic ones. PBEsol and RPBE repeated the main sites as single points on r²SCAN's structures, at 360 and 360 eV. The structures were scaled by 0.996 for PBEsol and 1.012 for RPBE, which brings the pure host to that functional's own volume. There is no spin–orbit coupling, and no vibration or temperature. Neighbours are listed out to 3.27 Å, or to 1.22 times the nearest one's distance if that is more.", "known_errors": "No segregation energy has been checked directly. The changes that they imply in an intrinsic fault's energy missed their check against four measured alloys of Cu and Ag, with 5 to 10% of solute: all fell, as measured, but the median error was 75% (8 mJ/m²), and the three of Cu fell too far. Wider or longer cells, or denser k-meshes, moved the energies of ten substitutional solutes in nonmagnetic elemental metals by 0.005 eV (5%) on average, and at most by 0.02. Larger cells weren't tried in compounds. A search with three times the starts and no symmetry changed one of 13 cases drawn at random, none of them an interstitial, by over 0.01 eV. That was Ni in TiN, by 0.06, which can leave its site in several directions. A metal's expansion is an estimate, corrected by the finer mesh's stress and a guessed stiffness, and can differ by 0.05 Å from its relaxed structure's.", "doubts": ["Some of these results are doubtful; see the notes after them."], "segregation_energy_on_the_site_nearest_the_fault's_middle_eV": {"r2SCAN": 0.502, "PBEsol": 0.432, "RPBE": 0.485}, "agreement": "The methods agree on the sign. They span 0.07, or 15% of their mean size.", "lowest_site_near_the_fault": {"height_ang": -4.36, "segregation_energy_eV": {"r2SCAN": -0.16, "PBEsol": -0.161, "RPBE": -0.143}}, "sites": [{"height_ang": 0.0, "segregation_energy_eV": {"r2SCAN": 0.502, "PBEsol": 0.432, "RPBE": 0.485}, "r2SCAN": {"without_the_guest": {"stacking": "hexagonal", "neighbours_ang": "6 Ru at 2.638, 6 Ru at 2.677", "bader_charge_e": 0.01}, "neighbours_ang": "6 Ru at 2.742, 6 Ru at 2.794", "move_off_the_site_ang": 0.0, "bader_charge_e": 1.15, "segregation_on_the_coarser_mesh_eV": 0.508}}, {"height_ang": -2.14, "segregation_energy_eV": {"r2SCAN": 0.245, "PBEsol": 0.194, "RPBE": 0.233}, "r2SCAN": {"without_the_guest": {"stacking": "cubic", "neighbours_ang": "3 Ru at 2.638, 6 Ru at 2.677, 3 Ru at 2.709", "bader_charge_e": 0.0}, "neighbours_ang": "3 Ru at 2.770, 6 Ru at 2.795, 3 Ru at 2.809", "move_off_the_site_ang": 0.11, "bader_charge_e": 1.16, "segregation_on_the_coarser_mesh_eV": 0.245}}, {"height_ang": -4.36, "segregation_energy_eV": {"r2SCAN": -0.16, "PBEsol": -0.161, "RPBE": -0.143}, "r2SCAN": {"without_the_guest": {"stacking": "cubic", "neighbours_ang": "3 Ru at 2.661, 6 Ru at 2.677, 3 Ru at 2.709", "bader_charge_e": -0.01}, "neighbours_ang": "6 Ru at 2.800, 3 Ru at 2.822, 3 Ru at 2.837", "move_off_the_site_ang": 0.01, "bader_charge_e": 1.18, "segregation_on_the_coarser_mesh_eV": -0.168}}, {"height_ang": -6.53, "segregation_energy_eV": {"r2SCAN": 0.079}, "r2SCAN": {"without_the_guest": {"stacking": "cubic", "neighbours_ang": "3 Ru at 2.661, 6 Ru at 2.677, 3 Ru at 2.682", "bader_charge_e": 0.01}, "neighbours_ang": "6 Ru at 2.799, 3 Ru at 2.822, 3 Ru at 2.828", "move_off_the_site_ang": 0.0, "bader_charge_e": 1.18, "segregation_on_the_coarser_mesh_eV": 0.081}}, {"height_ang": -8.72, "role": "the reference", "stands_at_eV": 0.0, "r2SCAN": {"without_the_guest": {"stacking": "cubic", "neighbours_ang": "6 Ru at 2.677, 6 Ru at 2.682", "bader_charge_e": 0.0}, "neighbours_ang": "6 Ru at 2.801, 6 Ru at 2.826", "move_off_the_site_ang": 0.0, "bader_charge_e": 1.18}}], "change_in_the_fault's_energy_for_each_percent_of_those_sites_mJ_per_m2": {"about": "It's an estimate for dilute guests spread at random, with no segregation. One part sums the energies on the 5 atomic planes of Ru nearest the fault, and is uncertain by about 10.2, from the reference alone. The other is from the fault's own stress, as each per cent changes the lattice by +0.251%, taken as alike along all axes.", "r2SCAN": 7.7, "its_parts": {"from_the_sites": 17.3, "from_the_lattice": -9.7}}, "relaxation_volume_at_the_reference_from_the_cell's_pressure_r2SCAN_ang3": 10.2, "clean_fault_r2SCAN": {"energy_mJ_per_m2": -252, "expansion_along_the_normal_ang": -0.04, "volume_for_each_site_ang3": 13.53}, "perfect_crystal_r2SCAN": {"space_group": "Fm-3m (225)", "unstrained_cell_to_which_the_indices_refer": {"a_ang": 3.786, "b_ang": 3.786, "c_ang": 3.786, "alpha": 90.0, "beta": 90.0, "gamma": 90.0}, "bulk_modulus_at_fixed_shape_and_sites_GPa": 332}, "structures_r2SCAN": {"about": "The atoms are those nearest the guest, in Å from it, with z along the fault's normal.", "cell_ang": [[8.031, -4.636, 0.0], [0.0, 9.273, 0.0], [0.0, 0.0, 34.883]], "at_a_height_of_0.0_ang": ["Ca 0.000 0.000 0.000", "Ru 1.372 2.374 0.000", "Ru 2.742 0.001 0.000", "Ru -1.370 -2.375 0.000", "Ru 1.370 -2.375 0.000", "Ru -2.742 0.001 0.000", "Ru -1.372 2.374 0.000", "Ru -1.420 0.820 -2.262", "Ru -1.420 0.820 2.262", "Ru 0.000 -1.640 -2.262", "Ru 0.000 -1.640 2.262", "Ru 1.420 0.820 -2.262", "Ru 1.420 0.820 2.262", "Ru -2.647 -1.528 -2.121", "Ru -2.647 -1.528 2.121", "Ru 2.647 -1.528 -2.121", "Ru 2.647 -1.528 2.121", "Ru 0.000 3.056 -2.121", "Ru 0.000 3.056 2.121", "Ru -2.693 3.082 -2.155", "Ru -2.693 3.082 2.155", "Ru 1.323 -3.873 -2.155", "Ru 1.323 -3.873 2.155", "Ru 4.014 2.318 0.000", "Ru 0.000 -4.635 0.000", "Ru -4.014 2.318 0.000", "Ru -1.329 -0.767 -4.378", "Ru -1.329 -0.767 4.378", "Ru 0.000 1.534 -4.378", "Ru 0.000 1.534 4.378"], "at_the_reference": ["Ca 0.000 0.000 0.000", "Ru 1.401 2.426 0.000", "Ru 2.801 0.000 0.000", "Ru -1.401 -2.426 0.000", "Ru 1.401 -2.426 0.000", "Ru -2.801 0.000 0.000", "Ru -1.401 2.426 0.000", "Ru 1.406 0.812 -2.313", "Ru -1.406 -0.812 2.313", "Ru 1.406 -0.812 2.313", "Ru 0.000 -1.623 -2.313", "Ru 0.000 1.623 2.313", "Ru -1.406 0.812 -2.313", "Ru 2.628 1.517 2.158", "Ru -2.628 -1.517 -2.158", "Ru 0.000 -3.034 2.158", "Ru 2.628 -1.517 -2.158", "Ru -2.628 1.517 2.158", "Ru 0.000 3.034 -2.158", "Ru 4.015 2.318 0.000", "Ru 0.000 4.636 0.000", "Ru 4.015 -2.318 0.000", "Ru -4.005 -0.787 2.208", "Ru 2.684 3.075 -2.208", "Ru -2.684 -3.075 2.208", "Ru 4.005 0.787 -2.208", "Ru -1.321 -3.862 -2.208", "Ru 2.684 -3.075 2.208", "Ru 1.321 -3.862 -2.208", "Ru 4.005 -0.787 2.208"]}, "notes_on_the_results": {"doubts": ["The two farthest sites differ by 0.079 eV, or 16% of the largest energy near the fault, so the reference is that uncertain."]}, "run_times": ["r²SCAN relaxation of the perfect crystal, in the DFT code (1 atoms): 14 s on 8 vCPUs (AMD EPYC).", "r²SCAN relaxation of a fault, with single points of it and of the perfect crystal, in the DFT code (16 atoms): 452 s on 16 vCPUs (AMD EPYC).", "a search of a guest's sites and forms on the learned potential PET-MAD (192 atoms): 76 s on 16 vCPUs (Intel Xeon).", "r²SCAN runs of the wide cell without a guest, in the DFT code, 2 runs (192 atoms): 264 to 582 s each on 16 vCPUs (AMD EPYC, Intel Xeon).", "r²SCAN relaxation and single point of a guest at one site, in the DFT code, 5 runs (192 atoms): 1,144 to 6,135 s each on 32 vCPUs (AMD EPYC 9755, Intel Xeon).", "PBEsol search for the perfect crystal's volume, in the DFT code (1 atoms): 8 s on 8 vCPUs (AMD EPYC).", "PBEsol single points on r²SCAN's structures, in the DFT code, 4 runs (192 atoms): 830 to 3,693 s each on 16 vCPUs (AMD EPYC, AMD EPYC 9755, Intel Xeon 6975P-C).", "RPBE search for the perfect crystal's volume, in the DFT code (1 atoms): 7 s on 8 vCPUs (AMD EPYC).", "RPBE single points on r²SCAN's structures, in the DFT code, 4 runs (192 atoms): 890 to 2,271 s each on 16 vCPUs (AMD EPYC, Intel Xeon 6975P-C)."]}